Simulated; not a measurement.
{"formula": "CH4AgClN2S", "space_group": "Pbca", "property": "refractive index and optical absorption", "method": {"name": "r²SCAN+rVV10 by independent particles, moved to HSE06's gap, without excitons, local fields, phonons or spin–orbit coupling", "program": "dft", "known_error": "In our tests on 54 crystals with direct gaps over 1.2 eV, it missed the refractive index measured below the gap by 3% on average, while Abbe numbers were about a quarter too high, and absorption near the edge was often only half the measured."}, "notes": ["Local fields would lower the index and the absorption most for light polarised perpendicular to its layers. In our tests on four layered semiconductors, that index less the one within the layers was 0.2 to 0.6 too high, so a large birefringence may be half the real one, and a small one many times too small or of the wrong sign.", "The onsets share the error of HSE06's gap. In our tests on 80 compounds of Cu or Ag, HSE06 missed the measured gap by 0.35 eV on average, and was usually too narrow.", "The remaining notes are on the crystal's structure and ground state.", "r²SCAN+rVV10 puts Cu's and Ag's filled d levels too high, so such a compound's gap is typically 0.6 to 1.1 eV too narrow, and can close."], "values": {"refractive_index_at_long_wavelengths": 1.93, "electronic_permittivity": 3.73, "refractive_index_at_589_nm": 1.99, "refractive_index_at_589_nm_by_polarisation": {"along a": 1.85, "along b": 2.06, "along c": 2.04}, "birefringence_at_long_wavelengths": 0.188, "birefringence_at_589_nm": 0.21, "abbe_number": 23, "onset_of_direct_absorption_at_1_per_μm_eV": 4.04, "onset_above_band_gap_eV": 0.08, "onset_of_direct_absorption_at_10_per_μm_eV": 4.35, "direct_absorption_at_589_nm_per_μm": 0, "efficiency_of_an_ideal_solar_cell_0.5_μm_thick_by_direct_absorption_percent": 0.0}, "structure": {"cell": {"a": 6.839, "b": 16.751, "c": 8.497}, "sites": [["Ag", "8c", 0.157, 0.2092, 0.1728], ["C", "8c", 0.1635, 0.6162, 0.8341], ["N", "8c", 0.1521, 0.5983, 0.6821], ["N", "8c", 0.15, 0.5582, 0.9386], ["H", "8c", 0.1027, 0.5432, 0.6495], ["H", "8c", 0.1494, 0.5007, 0.9011], ["H", "8c", 0.1471, 0.642, 0.6007], ["H", "8c", 0.1571, 0.57, 0.0558], ["S", "8c", 0.1941, 0.7141, 0.8953], ["Cl", "8c", 0.0514, 0.581, 0.3124]], "relaxed_in": "r²SCAN+rVV10", "starting_structure": "a measured one from the Crystallography Open Database"}, "ground_state": {"method": "r²SCAN+rVV10", "program": "dft", "energy_above_hull_meV_per_atom": 77, "magnetic_order": "none"}, "notes_on_the_results": {"notes": ["Every transition is moved up by 0.91 eV, which makes the least direct gap 4.03 eV, as in HSE06. The band gap in HSE06 is 3.96 eV, and without phonons nothing is absorbed between the two.", "The transition across r²SCAN+rVV10's least direct gap, at Γ, is allowed: its Kane energy 2|p|²/m is 1.12 eV, as a mean over polarisations (0.00 along a, 0.00 along b and 3.4 along c). That is summed over the 2 transitions within about 0.03 eV of the lowest.", "Some polarisation reaches 1 per μm at 4.03 eV, and at 4.25 eV all of them do, a spread of 0.22 eV. By axis, it is first reached at 4.14 eV along a, 4.25 eV along b and 4.03 eV along c.", "Up to 11 eV, the mean ε₂, smoothed by 0.1 eV, has peaks of 3.8 at 6.8 eV, 3.5 at 7.9 eV and 3.6 at 9.8 eV."]}, "run_times": {"this_property": ["HSE06 single point with band energies (80 atoms, 8 k-points, bands at 5 k-points): 60 s on 32 vCPUs (Intel Xeon).", "r²SCAN+rVV10 single point with independent-particle optics (80 atoms, 16 k-points, 417 bands, k·p interpolation between the k-points): 1.7 min on 16 vCPUs (Intel Xeon).", "r²SCAN+rVV10 single point with independent-particle optics (80 atoms, 16 k-points, 1 k-point for the optics, 119 empty bands): 90 s on 16 vCPUs (Intel Xeon).", "Together these used 83 vCPU-minutes."]}}